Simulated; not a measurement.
{"formula": "Y2Al3Ge", "space_group": "Pmm2", "property": "optical response and colour of a metal", "method": {"name": "r²SCAN", "program": "dft", "known_error": "In our tests on 21 metals, its reflectance near 633 nm missed the measured one by 4 percentage points in the median, but by 19 to 28 in copper, TiN and AuAl₂, and in an earlier test by 38 in VN."}, "notes": ["The spectrum is that of independent particles, without local fields or spin–orbit coupling. The free electrons' damping isn't calculated, but taken as 0.1 eV. The transitions between bands are smeared by 0.1 eV, and their lifetimes, which would smooth peaks and dips, are left out.", "A reflectance is a flat surface's at normal incidence, and the colour is that of its mirror reflection in daylight. They and ε are means over polarisations. The film is free-standing and has that mean ε, and the sunlight is AM1.5G. The sphere is far smaller than the wavelength, and a value for a range is a mean over photon energy. The dip is the lowest clear local minimum from 390 to 750 nm, and its place is only rough.", "The lowest plasmon is taken as the first energy at which ε₁ rises through zero with an ε₂ under 2, or under 5 if that zero is sharp. The strongest peak of energy loss can lie far higher. Over 8 eV ε₁ often grazes zero, so the plasmon can be many eV wide, and another zero could have counted. Its energy hasn't been tested against measurement."], "values": {"unscreened_plasma_energy_of_free_electrons_eV": 3.66, "least_unscreened_plasma_energy_over_polarisations_eV": 3.03, "polarisation_of_plasmon_and_onset": "along c", "lowest_plasmon_eV": 14.55, "interband_onset_eV": null, "reflectance_percent": {"450 nm": 48, "550 nm": 53, "633 nm": 59, "650 nm": 61}, "permittivity_at_633_nm": {"ε1": -3.3, "ε2": 24}, "dip_in_reflectance": {"wavelength_nm": 440, "reflectance_percent": 48}, "interband_ε2": {"0.5 eV": 25, "0.75 eV": 13, "1 eV": 12, "1.25 eV": 17, "1.5 eV": 27, "2 eV": 22, "3 eV": 15, "5 eV": 8.0}, "plasmonic_quality_−ε1/ε2_at_633_nm": 0.13, "colour_CIELAB": {"L*": 78, "a*": 2, "b*": 5, "C*": 6}, "sunlight_absorbed_by_an_opaque_piece_percent": 46, "daylight_through_a_10_nm_film_percent": 23, "width_of_hyperbolic_range_eV": 0.0, "absorption_of_a_small_sphere_in_water_um2_per_um3": {"400 to 700 nm": 14, "700 to 1350 nm": 3.8}, "mean_interband_ε2_from_800_to_2500_nm": 17}, "structure": {"cell": {"a": 4.049, "b": 4.28, "c": 7.416}, "sites": [["Y", "1a", 0, 0, 0], ["Y", "1b", 0, 0.5, 0.4901], ["Al", "1c", 0.5, 0, 0.3282], ["Al", "1c", 0.5, 0, 0.6637], ["Al", "1d", 0.5, 0.5, 0.8301], ["Ge", "1d", 0.5, 0.5, 0.1607]], "relaxed_in": "r²SCAN", "starting_structure": "a calculated one from the Alexandria database"}, "ground_state": {"method": "r²SCAN", "program": "dft", "energy_above_hull_meV_per_atom": 54, "magnetic_order": "none"}, "notes_on_the_results": {"notes": ["The free electrons' plasma energy is 3.66 eV (3.0 along a, 3.9 along b and 4.0 along c). The plasmon is given for light polarised along c, where the crystal conducts best. That polarisation's ε₁ first rises through zero at 0.88 eV, but with an ε₂ of 14 that is too damped to count as a plasmon. The lowest zero that is sharp, or has little loss, is the plasmon at 14.55 eV.", "Up to 8 eV, the mean ε₂ of the transitions between bands has a local peak of 35 at 1.7 eV. For light polarised along c, the ε₂ of the transitions between bands is already over 1 at 0.3 eV, the lowest energy that is looked at, so no onset is given. A clear window, in which it stays under 1 just above the plasmon, is looked for only where the plasmon lies under 5 eV.", "The absorption of a small sphere of it in water has no strong, clear peak between 0.5 and 5 eV, but rises to 62 μm² per μm³ by 5 eV. The sphere's plasmon needs ε₁ near −3.5 and a small ε₂.", "From 2.11 eV to 3.46 eV, ε₁ is negative for one polarisation and positive for another, and that is the widest of several such stretches. But to count as hyperbolic it has to be larger in size than ε₂ in both, and no such range is 0.05 eV wide. Within that stretch it comes nearest at 2.99 eV, where ε is −3.9 + 14i along a, 4.6 + 17i along b and 3.7 + 15i along c."]}, "run_times": {"this_property": ["r²SCAN single point with independent-particle optics (6 atoms, 450 k-points, 225-point k-mesh for the optics, 70 bands, k·p interpolation between the k-points): 42 s on 4 vCPUs (Intel Xeon)."]}}